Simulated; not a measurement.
{"formula": "ReAlSi", "space_group": "P4/nmm", "property": "orbital make-up of the electronic states", "method": {"name": "r²SCAN, with Löwdin's projections of the states", "program": "our DFT code", "known_error": "In our tests on 61 crystals, our DFT code and VASP agreed within 0.05 eV on a centre and 1 point on a share nine times in ten, but another choice of orbitals often changes a share by 10 to 60% of itself, and typically moves a centre by 0.1 eV, or by 0.3 for an early metal's d and 0.7 for a metal's p."}, "notes": ["Our DFT code projects the states on free atoms' orbitals, made orthogonal by Löwdin's method, and our own script averages over energy, so counts and shares are approximate.", "A shell's centre is the mean energy of the middle 80% of its filled states, over all its element's atoms, and its marks are the means around their 10% and 90% points. Its count includes its share of the bonds, so a formally empty shell has one too.", "Energies are from the valence-band top, and states are counted down to −12 eV, or −17 for Al 3p and Si 3p. A shell may have gaps between its marks, so its centre is a mean and needn't be a level. Weight in a distant band can pull a mark far out, and the centre too.", "The shares of the highest filled and the lowest empty state are means over any states that are degenerate with them. Those within 0.3 eV can differ, since a flatter band nearby can outweigh that state.", "The rest of the states lies in shells that aren't named, such as most elements' outer s, or in no orbital, as between the atoms. Most metals' empty p shells aren't projected on, so their neighbours' counts and shares take in part of that weight.", "These states are calculated without spin–orbit coupling, which would split Re 5d.", "The remaining notes are on the crystal's structure and ground state.", "In an intermetallic compound, boride, carbide or silicide of a transition metal, the gap in r²SCAN can be too wide as well as too narrow."], "structure": {"origin_choice": 2, "cell": {"a": 3.174, "c": 8.043}, "sites": [["Re", "2c", 0.25, 0.25, 0.2314], ["Al", "2c", 0.25, 0.25, 0.5896], ["Si", "2c", 0.25, 0.25, 0.9152]], "relaxed_in": "r²SCAN", "starting_structure": "a calculated one from the Open Quantum Materials Database"}, "values": {"filled_shells": {"Re 5d": {"electrons_per_atom": 6.4, "centre_eV": -3.12, "lower_mark_eV": -6.8, "upper_mark_eV": -1.1}, "Al 3p": {"electrons_per_atom": 2.2, "centre_eV": -4.6, "lower_mark_eV": -9.2, "upper_mark_eV": -1.4}, "Si 3p": {"electrons_per_atom": 2.7, "centre_eV": -5.16, "lower_mark_eV": -10.2, "upper_mark_eV": -2.0}}, "shares_within_0.3_eV_of_the_valence_band_top_percent": {"Re 5d": 96, "Al 3p": 2, "Si 3p": 1, "the rest": 2}, "shares_within_0.3_eV_of_the_conduction_band_bottom_percent": {"Re 5d": 51, "Al 3p": 27, "Si 3p": 14, "the rest": 8}, "shares_of_the_highest_filled_state_percent": {"Re 5d": 99, "the rest": 1}, "shares_of_the_lowest_empty_state_percent": {"Re 5d": 52, "Al 3p": 29, "Si 3p": 15, "the rest": 4}}, "ground_state": {"method": "r²SCAN", "program": "our DFT code", "energy_above_hull_meV_per_atom": 0, "magnetic_order": "none"}, "run_times": {"this_property": ["Our DFT code, r²SCAN single point with density of states (6 atoms, 324 k-points, 2,268-point k-mesh for the density of states): 16 s on 4 vCPUs (Intel Xeon)."]}}